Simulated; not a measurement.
{"defect": "a dangling bond on Si, backed by three Si", "passivant": "B in place of the Si", "place": "0.9 Å into the Si from interface 1, the upper (001) face of Si under Al₂O₃", "stack": "Al₂O₃ on Si(001)", "series": ["one dangling bond's passivants (at H108, a dangling bond on Si, backed by three Si) in a stack of Al₂O₃ on Si(001), by the passivant", "B in place of the Si on the dangling bonds in a stack of Al₂O₃ on Si(001)"], "model": "The clean cell has 255 atoms and is 10.9 × 10.9 Å in the plane. It repeats 17 Å of Si and 15 Å of amorphous Al₂O₃, with no vacuum. The cell is a periodic stack of 17 Å of Si(001), at its own r²SCAN lattice in the plane, and 15 Å of amorphous Al₂O₃, of about 3.2 g/cm³. The channel's two faces have 24 Si–O and 4 Si–H bonds, and 2 Si–Si between their own atoms. The film has just enough oxygen to close every shell. The learned potentials NEP89 and PET-MAD melted the film and cooled it over about 110 ps, with restraints that kept the faces' chosen bonds, the layers and a small dipole, and kept it from crystallising. It was chosen from several such quenches for a clean gap and a weak field in the channel, in r²SCAN. r²SCAN made and undid 12 defects in it, to let it settle, and relaxed its atoms and its period. A real interface has many local structures, and this is only one model. The disorder of so small a cell leaves a built-in field of about 0.7 V/nm in the film, in HSE06, which shifts its levels with depth.", "method": "Plane-wave PAW DFT in our DFT code, with waves that fade out about a cutoff of 510 eV and end at 561, the one k-point (¼, ¼, ¼) and 0.01 eV of Gaussian smearing. The meta-GGA r²SCAN and the screened hybrid HSE06 each relaxed all the atoms, at a fixed lattice. The learned potential PET-MAD, which knows no charge, relaxed 12 starts of the bare defect and 17 with the passivant, and proposed their forms. Rough neutral single points, and then the relaxed states' orbitals, suggested which charges could be stable with the Fermi level between about -1.6 and 2.7 eV on HSE06's scale below. No charge past ±4 was tried, nor past ±2 in a cell that differs from the clean one only by an O atom or an added H. r²SCAN relaxed the likeliest forms, and any that were built by rule, with the charge +1, 0 or −1 when bare and +2, +1, 0, −1 or −2 with the passivant. HSE06 relaxed the lowest of them, and further starts. Each charge's lowest state was then solved again with a free spin and a search for lower electronic states. A charge counts only if it stays at the defect, and its periodic images are removed by this study's own solution of Komsa and Pasquarello's model for layered dielectrics. The single points are only of the charges that HSE06 holds. So small a cell can't show a shallow level. A layer's band edges are calculated apart, in the same functional on a k-mesh, and lined up by the potential at its inner atoms. They are the bulk material's, and lack a thin layer's confinement, though a monolayer's are those of the lone sheet. A crystal's have r²SCAN's shift from spin–orbit coupling, which nothing else has, and a glass's lie in the tails of its bands. No energy has vibrations or temperature.", "known_errors": "Against 10 measured activation energies of H₂'s reaction with dangling bonds and of the H's loss, with zero-point terms, HSE06 was 0.35 eV off on average (16% of their size). That missed our marks, but beat predicting no change between like cases. The others' mean misses were: HISS 0.36 eV (17%), r²SCAN 0.39 eV (18%). At the Si and Ge of a channel, its barriers counted from H₂ in the gas were on average 0.33 eV too low (21%), and its energies to free an H atom 0.48 eV too high (18%). Some of the measured barriers count from H₂ dissolved in the oxide, which could move that first error by 0.1 eV (6%) either way. Those are all in Si, SiGe, SiC or SiO₂, and no other material's, passivant's or step's energy was checked. r²SCAN's anharmonic X–H stretches were on average 2.6% from 12 measured ones, some of them on free surfaces. That failed our check, as it did no better between like cases than predicting no change. Against 10 measured levels of dangling bonds at Si and SiC under SiO₂, HSE06 was 0.58 eV off on average (28% of the gap). That failed our check, as it did no better between like cases than predicting no change. On Si its +1/0 levels were on average 0.31 eV too low (28%), and its 0/−1 levels 0.13 eV too high (12%). On SiC those of a C adatom over a second-layer C, which may not be the measured centre, were 2.01 eV too high (62%). Against 46 measured levels of main-group defects in bulk crystals, placed in the middle of such stacks' channels, HSE06 gave a value for 43, and was 0.13 eV off on average (7% of the gap). That missed our marks, but beat predicting no change between like cases. Against 24 measured levels of transition metals placed likewise, HSE06 was 0.18 eV off on average (13% of the gap). That passed our check. Against 9 measured levels in insulators, which are less surely assigned, HSE06 gave a value for 7, and was 0.54 eV off on average (8% of the insulator's calculated gap), mostly too low. That missed our marks, but beat predicting no change between like cases. Against 36 measured valence offsets at insulators, HSE06 was 0.73 eV off on average (36% of their size), mostly too low. That missed our marks, but beat predicting no change between like cases. HSE06's isotropic hyperfine couplings were a median of 22% from 9 measured ones. That missed our marks, but beat predicting no change between like cases. This stack's HSE06 barrier for holes from Si into amorphous Al₂O₃, as a mean over its interfaces, is 0.44 eV (14%) under the median of 4 laboratories' measurements, which span 0.8 eV. This stack's HSE06 barrier for electrons from the valence edge of Si into amorphous Al₂O₃, as a mean over its interfaces, is 0.74 eV (22%) under the median of 2 laboratories' measurements. A 4×4 k-mesh moved r²SCAN's formation energies of seven defects by up to 0.03 eV (about 1%) in a stack on Si that is 12 Å wide, and a Si vacancy's by 0.18 eV (about 5%) in one of 11 Å. The search for forms had one round unless the method says two, and it can miss a lower one, above all in a glass. After one round, a harder search put some charge over 0.1 eV lower in r²SCAN in 18 of 70 random defects, by 0.55 eV on average (19% of those formation energies) and up to 1.3. After two, a third round did so in 8 of 50 others, by 0.47 eV on average (23% of those formation energies) and up to 1.0. A state with fewer than two unpaired electrons had our DFT code's light search for lower electronic states, and its standard one lowered none of 180 such states. In 139 defects, VASP's r²SCAN levels on the same structures differed by 0.02 eV on average (0.8% of the first layer's HSE06 gap). In 73 cases drawn at random, a wider search from another seed found a passivated form over 0.1 eV lower in r²SCAN for 21, by up to 3.44 eV (74% of its binding energy). In 69 cases, VASP's r²SCAN binding energy on the same structures differed by 0.03 eV on average (0.5%).", "notes": ["With the passivant: At a level outside the gap of Si, one of the two charges would in time give its carrier to those bands. It stays at the defect here, since this thin cell's gap is wider or its own atoms hold it."], "conventions": "Edges, levels and orbitals count from each functional's own valence edge of Si, where that layer comes nearest to the bare defect. A built-in field makes that edge vary with depth, which moves any energy that changes the charge. A binding energy is what it takes to remove the passivant, and a reaction energy is negative where passivation gives energy off. A solid element has its r²SCAN structure, a dense k-mesh, and no spin unless it's Cr, Mn, Fe, Co or Ni. An energy at an edge or at mid-gap has the Fermi level there in Si, and each defect in its lowest held charge. Atoms keep their numbers in the clean stack, added ones follow those, and z runs across the layers. Each near atom is at its periodic image nearest the defect, so a bond may cross the cell's edge. An IAO charge is an atom's charge in our DFT code's intrinsic atomic orbitals.", "band_edges_eV": {"HSE06": {"Si": {"valence": 0.0, "conduction": 1.13}, "amorphous Al₂O₃": {"valence": -2.19, "conduction": 3.25}}, "HISS": {"Si": {"valence": 0.0, "conduction": 1.41}, "amorphous Al₂O₃": {"valence": -2.62, "conduction": 3.89}}, "TASK": {"Si": {"valence": 0.0, "conduction": 1.0}, "amorphous Al₂O₃": {"valence": -1.85, "conduction": 4.27}}, "r²SCAN": {"Si": {"valence": 0.0, "conduction": 0.76}, "amorphous Al₂O₃": {"valence": -1.59, "conduction": 2.78}}, "G₀W₀ from HSE06, in the bulk crystal, on HSE06's scale, with no like correction to the defect's levels": {"known_error": "G₀W₀'s edges aren't shown to be better than the hybrids'. It has no vertex terms or vibrations, its gap of Si is 1.41 eV, or 26% over the 1.12 measured at room temperature, and a start from r²SCAN made seven crystals' gaps 6 to 15% narrower.", "Si": {"valence": -0.55, "conduction": 0.86}}}, "reaction_energy_at_mid-gap_eV": {"exchanging atoms with α-rhombohedral B and Si": {"HSE06": 0.32, "HISS": 0.37, "r²SCAN": 0.31}}, "effect on the gap of Si": {"bare, it has a deep level in the gap; with the passivant, it has a deep level in the gap": ["HSE06", "HISS", "TASK", "r²SCAN"]}, "lowest_held_charges_as_the_Fermi_level_rises_through_that_gap": {"bare": {"HSE06": ["+1", "0", "−1"], "HISS": ["+1", "0", "−1"], "TASK": ["0", "−1"], "r²SCAN": ["0", "−1"]}, "passivated": {"HSE06": ["0", "−1"], "HISS": ["0", "−1"], "TASK": ["0", "−1"], "r²SCAN": ["0", "−1"]}}, "charge_transition_levels_eV": {"bare": {"+1/0": {"HSE06": 0.05, "HISS": 0.17, "TASK": -0.16, "r²SCAN": -0.2}, "0/−1": {"HSE06": 0.59, "HISS": 0.87, "TASK": 0.46, "r²SCAN": 0.38}}, "passivated": {"0/−1": {"HSE06": 0.84, "HISS": 1.11, "TASK": 0.7, "r²SCAN": 0.53}, "−1/−2": {"HSE06": 1.48, "HISS": 1.9, "TASK": 1.37, "r²SCAN": 1.22}}}, "agreement_of_the_functionals": {"all_give_the_reaction_with_the_elements_one_sign": true}, "bare_at_mid-gap_in_HSE06": [{"charge": "0", "net_spin_moment_mu_B": 1, "atoms": [{"atom": "Si97", "bonds_angstrom": {"Si91": 2.3, "Si94": 2.311, "Si98": 2.374}, "bond_angles_degrees": [106.4, 109.3, 120.7], "iao_charge": -0.02, "iao_charge_in_the_clean_stack": 0.07}], "largest_move_of_a_host_atom_angstrom": {"within 5 Å": 0.16, "beyond": 0.05}, "hirshfeld_spins": {"Si97": 0.46}, "hyperfine_couplings_MHz": [{"atom": "Si97", "isotope": "Si-29", "isotropic": -177.2, "principal_values": [-306.4, -113.3, -111.9]}, {"atom": "O216", "isotope": "O-17", "isotropic": -36.9, "principal_values": [-51.9, -29.6, -29.2]}, {"atom": "Si98", "isotope": "Si-29", "isotropic": -29.4, "principal_values": [-39.1, -25.6, -23.6]}, {"atom": "Al127", "isotope": "Al-27", "isotropic": 11.4, "principal_values": [9.0, 9.0, 16.2]}], "localised_orbitals": [{"eV": -0.29, "spin": "up", "filling": 1.0, "share_on_the_near_atoms": 0.63, "largest_shares": {"Si97": 0.28}}, {"eV": 1.05, "spin": "down", "filling": 0.0, "share_on_the_near_atoms": 0.71, "largest_shares": {"Si97": 0.32, "Si98": 0.06}}], "included_correction_for_periodic_images_eV": 0.0}], "passivated_in_HSE06": [{"charge": "0", "net_spin_moment_mu_B": 0, "atoms": [{"atom": "B256", "bonds_angstrom": {"Si94": 2.017, "Si91": 2.023, "Si98": 2.083}, "bond_angles_degrees": [114.1, 114.7, 128.3], "iao_charge": -0.47}], "new_bonds_angstrom": {"Si91–B256": 2.02, "Si94–B256": 2.02, "Si98–B256": 2.08}, "largest_move_of_a_host_atom_angstrom": {"within 5 Å": 0.26, "beyond": 0.07}, "localised_orbitals": [{"eV": 1.01, "spin": "both", "filling": 0.0, "share_on_the_near_atoms": 0.68, "largest_shares": {"B256": 0.32, "Si98": 0.05}}], "included_correction_for_periodic_images_eV": 0.0, "near_atoms_angstrom": {"B256": [0.0, 0.0, 0.0], "Si94": [-1.83, 0.76, -0.36], "Si91": [0.74, -1.8, -0.56], "Si98": [1.44, 1.43, 0.46], "Si81": [-0.63, 2.13, -1.92], "O109": [1.43, 1.48, 2.13], "Si82": [2.26, -0.66, -1.95], "Si73": [0.83, 0.76, -3.2], "Al127": [0.95, 0.08, 3.27], "Si90": [3.48, 0.72, -0.45], "Si89": [0.83, 3.43, -0.64], "O216": [0.67, -1.6, 3.17], "Si86": [-3.29, -0.61, -1.68], "Si83": [-0.6, -3.32, -1.79], "O205": [-0.32, 1.27, 3.66], "Si100": [2.01, -3.43, 0.6], "Si102": [-3.48, 1.92, 1.05]}}, {"charge": "−1", "net_spin_moment_mu_B": 1, "atoms": [{"atom": "B256", "bonds_angstrom": {"Si91": 2.002, "Si94": 2.007, "Si98": 2.022}, "bond_angles_degrees": [112.4, 114.8, 126.3], "iao_charge": -0.74}], "new_bonds_angstrom": {"Si91–B256": 2.0, "Si94–B256": 2.01, "Si98–B256": 2.02}, "largest_move_of_a_host_atom_angstrom": {"within 5 Å": 0.32, "beyond": 0.09}, "hirshfeld_spins": {"B256": 0.37, "Si98": 0.08}, "hyperfine_couplings_MHz": [{"atom": "B256", "isotope": "B-11", "isotropic": 40.0, "principal_values": [14.1, 14.4, 91.6]}, {"atom": "Si81", "isotope": "Si-29", "isotropic": -69.1, "principal_values": [-71.4, -69.7, -66.2]}, {"atom": "Si91", "isotope": "Si-29", "isotropic": 35.9, "principal_values": [33.9, 35.6, 38.2]}, {"atom": "Si94", "isotope": "Si-29", "isotropic": 33.4, "principal_values": [31.3, 33.1, 35.8]}], "localised_orbitals": [{"eV": 0.67, "spin": "up", "filling": 1.0, "share_on_the_near_atoms": 0.74, "largest_shares": {"B256": 0.36}}], "included_correction_for_periodic_images_eV": 0.04}, {"charge": "−2", "net_spin_moment_mu_B": 0, "atoms": [{"atom": "B256", "bonds_angstrom": {"Si98": 2.004, "Si91": 2.008, "Si94": 2.033, "Al127": 2.415}, "bond_angles_degrees": [77.8, 106.4, 111.6, 113.8, 116.7, 123.5], "iao_charge": -0.96}], "new_bonds_angstrom": {"Si91–B256": 2.01, "Si94–B256": 2.03, "Si98–B256": 2.0, "Al127–B256": 2.41}, "largest_move_of_a_host_atom_angstrom": {"within 5 Å": 0.52, "beyond": 0.26}, "localised_orbitals": [{"eV": 0.84, "spin": "both", "filling": 1.0, "share_on_the_near_atoms": 0.77, "largest_shares": {"B256": 0.32, "Al127": 0.1, "Si98": 0.07}}], "included_correction_for_periodic_images_eV": 0.18}], "charges_tried_and_not_held_with_the_passivant": {"r²SCAN": {"+2": "a hole lay in the stack's own filled states, wholly or in part", "+1": "a hole lay in the stack's own filled states, wholly or in part"}}, "run_times": ["r²SCAN relaxation in our DFT code, 6 runs (254 to 255 atoms): 63 to 493 s each on 16 vCPUs (AMD EPYC, Intel Xeon).", "search of the defect's forms with the learned potential PET-MAD, 2 runs (254 atoms): 157 to 288 s each on 16 vCPUs (AMD EPYC, Intel Xeon).", "r²SCAN single point with a search for lower states in our DFT code, 4 runs (254 to 255 atoms): 123 to 473 s each on 16 vCPUs (AMD EPYC, Intel Xeon).", "r²SCAN rough single points on the proposed forms in our DFT code, 3 runs (254 atoms): 49 to 124 s each on 16 vCPUs (AMD EPYC, Intel Xeon).", "HSE06 relaxation in our DFT code (255 atoms): 289 s on 16 vCPUs (AMD EPYC).", "HSE06 single point with a search for lower states in our DFT code (255 atoms): 433 s on 32 vCPUs (AMD EPYC).", "HSE06 relaxation in our DFT code, 3 runs (254 atoms): 13 to 22 s each on one H200.", "HSE06 single point with a search for lower states in our DFT code, 3 runs (254 atoms): 31 to 35 s each on one H200.", "HISS single point with a search for lower states in our DFT code, 3 runs (254 atoms): 47 to 60 s each on one H200.", "HISS single point with a search for lower states in our DFT code (255 atoms): 512 s on 32 vCPUs (AMD EPYC).", "TASK single point with a search for lower states in our DFT code, 4 runs (254 to 255 atoms): 87 to 494 s each on 16 vCPUs (AMD EPYC, Intel Xeon).", "r²SCAN relaxation in our DFT code, 16 runs (254 atoms): 11 to 18 s each on one H100.", "r²SCAN single point with a search for lower states in our DFT code, 3 runs (254 atoms): 11 to 13 s each on one H100.", "HSE06 relaxation in our DFT code, 3 runs (254 atoms): 15 to 22 s each on one H100.", "HSE06 single point with a search for lower states in our DFT code, 3 runs (254 atoms): 32 to 36 s each on one H100.", "HISS single point with a search for lower states in our DFT code, 3 runs (254 atoms): 48 to 49 s each on one H100.", "TASK single point with a search for lower states in our DFT code, 3 runs (254 atoms): 12 to 13 s each on one H100."]}